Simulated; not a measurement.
{"formula": "SnO", "space_group": "Pmn2_1", "property": "Raman spectrum", "method": {"name": "harmonic modes at Γ, from force constants by displacements in r²SCAN+rVV10, and Born charges and Raman tensors by perturbation theory in r²SCAN, with Placzek's formula for a powder's areas at 532 nm and 300 K, off resonance", "program": "The DFT code, with our own scripts for the modes, their symmetries and their areas", "known_error": "In our tests on 40 insulators, half of 110 measured Raman lines were met within 1.4%, and nine in ten within 7%; the line of largest area was the one that is measured strongest in 8 of 10 crystals (whose spectra we took from memory), and no efficiency was set against a measured one."}, "notes": ["Strongest means of largest area. Widths aren't calculated, and a narrow line may stand taller.", "Stability away from Γ wasn't calculated.", "The values leave out spin–orbit coupling.", "The remaining notes are on the crystal's structure and ground state.", "A real form can lie above another if it is made at high pressure or temperature. DFT can also misrank two forms, as r²SCAN puts rutile above anatase, and hcp Co above bcc.", "The gap in r²SCAN+rVV10 is typically 20 to 30% too narrow, by our tests."], "caution": "Some of these results are doubtful; see the notes after them.", "values": {"lines_allowed_by_symmetry": 9, "strongest_line_cm-1": 242, "strongest_line_percent_of_area": 39, "strongest_line_efficiency_1e-9_per_cm_per_sr": 1200, "total_efficiency_1e-9_per_cm_per_sr": 3100, "lines": [{"frequency_cm-1": 103, "symmetry": "A2", "area_percent_of_strongest": 30, "kinetic_energy_and_motion": "Sn 97%"}, {"frequency_cm-1": 139, "symmetry": "B2", "area_percent_of_strongest": 30, "kinetic_energy_and_motion": "Sn 97%"}, {"frequency_cm-1": 164, "symmetry": "A1", "area_percent_of_strongest": 72, "kinetic_energy_and_motion": "Sn 57%, O 43%"}, {"frequency_cm-1": 242, "symmetry": "A1", "area_percent_of_strongest": 100, "kinetic_energy_and_motion": "Sn 51%, O 49%"}, {"frequency_cm-1": 338, "symmetry": "B2", "area_percent_of_strongest": 4, "kinetic_energy_and_motion": "O 93%"}, {"frequency_cm-1": 353, "symmetry": "B1", "area_percent_of_strongest": "<1", "kinetic_energy_and_motion": "O 88%; stretches Sn–O"}, {"frequency_cm-1": 430, "symmetry": "A2", "area_percent_of_strongest": "<1", "kinetic_energy_and_motion": "O 97%; stretches Sn–O"}, {"frequency_cm-1": 497, "symmetry": "A1", "area_percent_of_strongest": 15, "kinetic_energy_and_motion": "O 96%; stretches Sn–O"}, {"frequency_cm-1": 527, "symmetry": "B2", "area_percent_of_strongest": 6, "kinetic_energy_and_motion": "O 93%; stretches Sn–O"}], "optical_modes_by_where_symmetry_allows_them": {"Raman": "2A2", "Raman and infrared": "3A1 + B1 + 3B2"}, "mean_electronic_permittivity": 6.33}, "structure": {"cell": {"a": 3.303, "b": 5.757, "c": 4.001}, "sites": [["Sn", "2a", 0, 0.2295, 0], ["O", "2a", 0, 0.8936, 0.2156]], "relaxed_in": "r²SCAN+rVV10", "starting_structure": "a calculated one from the Materials Project"}, "ground_state": {"method": "r²SCAN+rVV10", "program": "dft", "energy_above_hull_meV_per_atom": 130, "magnetic_order": "none"}, "notes_on_the_results": {"notes": ["With a least direct gap of only 2.35 eV in r²SCAN+rVV10, the Raman strengths are rough, and in our test a gap of 1.2 eV gave ZnO the wrong strongest line. They grow fast as a gap narrows, so any error in the gap shows in them, and a laser of 2.33 eV that is near the real gap, or above it, gives other strengths, by resonance.", "Polar modes are given at their transverse frequencies, with only the Raman area that is scattered within about 15 cm⁻¹ of those. Their longitudinal and oblique waves scatter at other frequencies, up to 629 cm⁻¹, and are left out of the lines, the total and the shares.", "The remaining notes are on the crystal's structure and ground state.", "Another structure of this formula, a measured one (COD 1100021) in space group P4/nmm, lies 91 meV per atom below the crystal."]}, "run_times": {"this_property": ["r²SCAN+rVV10 finite-difference Γ-point phonons with their ground state (4 atoms, 180 k-points): 13 s on 16 vCPUs (AMD EPYC).", "r²SCAN DFPT permittivity and Born charges with their ground state (4 atoms, 180 k-points, further k-points of its own for the field's response): 14 s on 4 vCPUs (AMD EPYC).", "r²SCAN DFPT Raman tensors and χ⁽²⁾ with their ground state (4 atoms, 168 k-points, 480-point k-mesh for the density and further k-points of its own for the field's response): 31 s on 16 vCPUs (AMD EPYC).", "Together these used 13 vCPU-minutes."]}}